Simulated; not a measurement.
{"material": "Pnma LaLuO₃(100) on Fm-3m Pt(100)", "what": "A dielectric film's permittivity, and the inverse capacitance of its ideal interface, calculated in r²SCAN+rVV10", "check_against_measurements": "The interface capacitance from this method failed its check against measurements, so it is only an ideal, abrupt interface's and shouldn't be taken for a real device's. On six measured capacitors it did worse than guessing, being about 60 m²/F too low for two of amorphous Al₂O₃, for which sapphire stood in, and from 7 too low to 9 too high for the others. The permittivities were far better than guessing, but also missed the bars that were set beforehand: the static one through a few crystals with soft modes, and the electronic one narrowly.", "cell": {"method": "Both lattices are from r²SCAN+rVV10 in VASP, and the electrode is strained to fit the film. This is the pair's smallest fit, whose faces needn't be those that would grow. The learned potential PET-MAD, with D3's dispersion, relaxed 32 placings and chose the endings and how the two lie. r²SCAN+rVV10 in our DFT code then relaxed the stack to 0.01 eV/Å, within any symmetry that it nearly had, and with the electrode's last 3 Å held where that potential left it. The DFT runs have no spin. It wasn't searched for unstable modes, and nothing tests whether the two would react.", "film": {"bulk_lattice_lengths_A": [5.956, 8.295, 5.778], "atoms": 90, "thickness_between_outer_atoms_A": 25.7, "plane_at_the_interface_before_relaxing": "2 O"}, "electrode": {"bulk_lattice_lengths_A": [3.935, 3.935, 3.935], "atoms": 30, "thickness_between_outer_atoms_A": 7.8, "plane_at_the_interface_before_relaxing": "6 Pt", "strain_in_the_plane": "+3.8% and −0.6%"}, "shortest_distance_across": "2.07 Å, from the electrode's Pt to the film's O"}, "definitions": "The permittivity is along the film's normal. For a film of thickness t, 1/C per area is t/(ε ε₀) plus this one interface's inverse capacitance, and a capacitor's other interface adds its own. t counts from where the film would begin if all its atoms had the density of its middle, and each Å by which that plane is moved into the film adds 11.29/ε m²/F. A negative value only means that the film acts thinner than t. The added oxide thickness is the same quantity in Å of SiO₂. The electrode's imperfect screening is included. A small part of that, the Fermi level's rise within its bands, was worked out from its levels outside the program. Here t counts from 1.01 Å above the electrode's highest atom. Our DFT code's own output counts t from the input's dielectric_boundary, midway between the two sides, and lacks that small part, so it prints another value.", "with_relaxed_ions": {"method": "r²SCAN+rVV10, on 5×3 k-points with 0.15 eV of Gaussian smearing. A charged sheet over the film draws in 3×10¹² electrons per cm², and the values come from a straight line through the potential's change in the film. The ions relax in its field, at 0 K, with the film free along its normal and in shear but clamped in its plane. Constant forces cancel those that the first relaxation left.", "program": "Our DFT code (PAW, 500 eV)", "known_error": "The permittivity was a median of 4% from measurements at room temperature, on 39 crystals, but four of the five measured above 30 came out 18 to 110% too high. The inverse capacitance failed its check, and in trials on about 40 stacks a thicker film, a tighter relaxation or an electrode's finer k-mesh moved it by up to 0.8 m²/F, but for one that then fell into another structure.", "errors_from_the_lines_bend_and_any_leak_alone": {"permittivity": 0.2, "inverse_capacitance_m2_per_F": 0.05}, "static_permittivity": 25.5, "inverse_interface_capacitance_m2_per_F": 0.4, "added_oxide_thickness_A": 0.1}, "with_frozen_ions": {"method": "r²SCAN+rVV10, on 5×3 k-points with 0.15 eV of Gaussian smearing. A charged sheet over the film draws in 3×10¹² electrons per cm², and the values come from a straight line through the potential's change in the film. The ions are frozen.", "program": "Our DFT code (PAW, 500 eV)", "known_error": "The permittivity was 5% too high on average, against 36 measured crystals. This inverse capacitance wasn't compared with measurements. A k-mesh twice as fine moved it by up to 0.3 m²/F on ten electrodes. VASP repeated it within 0.5 on five of the six stacks that had a value in both codes.", "errors_from_the_lines_bend_and_any_leak_alone": {"permittivity": 0.003, "inverse_capacitance_m2_per_F": 0.02}, "electronic_permittivity": 4.44, "inverse_interface_capacitance_m2_per_F": -0.6, "added_oxide_thickness_A": -0.2}, "bulk_crystal": {"method": "The dielectric response of the film's bulk crystal in r²SCAN+rVV10, along the film's normal, at 0 K and in a fixed cell", "program": "our DFT code", "known_error": "Against measurements, the electronic value was 5% too high on average (41 crystals). The static one was a median of 5% off (43), but up to 60% too high where a mode is soft, and over three times too high in rutile.", "warnings": ["Some of these results are doubtful; see the notes after them."], "pressure_at_this_lattice_GPa": 2.5, "static_permittivity": 25.0, "electronic_permittivity": 4.44, "notes_on_the_results": {"warnings": ["The static dielectric tensor may be off by 0.1% because a polar mode is soft. Rerun with .accuracy('high') and without any SCF tolerance, then compare the two tensors."]}}, "structure": {"about": "As relaxed above. The first 90 atoms are the film's.", "cell_in_the_plane_A": [[5.778, 0.0], [0.0, 8.295]], "symbols": "O O La O Lu Lu O La O O O O La O Lu Lu O La O O O O La O Lu Lu O La O O O O La O Lu Lu O La O O O O La O Lu Lu O La O O O O La O Lu Lu O La O O O O La O Lu Lu O La O O O O La O Lu Lu O La O O O O La O Lu Lu O La O O Pt Pt Pt Pt Pt Pt Pt Pt Pt Pt Pt Pt Pt Pt Pt Pt Pt Pt Pt Pt Pt Pt Pt Pt Pt Pt Pt Pt Pt Pt", "positions_A": "3.62 4.02 41.15; 3.62 0.15 41.15; 2.89 6.23 40.50; 0.54 2.08 40.67; 5.56 0.11 40.26; 5.56 4.05 40.26; 5.20 6.23 40.16; 2.78 2.08 40.16; 1.59 4.69 39.12; 1.59 7.77 39.12; 4.64 3.67 38.44; 4.64 0.49 38.44; 0.06 6.23 37.66; 2.11 2.08 37.67; 2.80 0.02 37.35; 2.80 4.14 37.35; 3.49 6.23 37.15; 5.64 2.08 36.97; 1.08 4.68 36.12; 1.08 7.78 36.12; 3.93 3.64 35.50; 3.93 0.52 35.50; 2.72 6.23 34.66; 0.62 2.08 34.61; -0.08 0.00 34.31; -0.08 4.17 34.31; 5.00 6.23 34.02; 2.90 2.08 34.01; 1.69 4.69 33.14; 1.69 7.77 33.14; 4.58 3.63 32.49; 4.58 0.53 32.49; 0.01 6.23 31.61; 2.12 2.08 31.62; 2.81 0.00 31.31; 2.81 4.16 31.31; 3.51 6.23 31.00; 5.62 2.08 31.00; 1.04 4.67 30.13; 1.04 7.78 30.13; 3.93 3.63 29.48; 3.93 0.53 29.48; 2.73 6.23 28.61; 0.62 2.08 28.61; -0.08 0.01 28.30; -0.08 4.16 28.30; 5.01 6.23 28.00; 2.90 2.08 28.00; 1.70 4.68 27.13; 1.70 7.78 27.13; 4.59 3.63 26.47; 4.59 0.53 26.47; 0.01 6.23 25.60; 2.12 2.08 25.60; 2.81 0.01 25.30; 2.81 4.15 25.30; 3.51 6.23 24.99; 5.62 2.08 24.98; 1.05 4.68 24.12; 1.05 7.78 24.12; 3.93 3.62 23.47; 3.93 0.54 23.47; 2.73 6.23 22.59; 0.62 2.08 22.57; -0.08 0.00 22.29; -0.08 4.16 22.29; 5.00 6.23 21.99; 2.91 2.08 21.96; 1.67 4.68 21.09; 1.67 7.77 21.09; 4.54 3.63 20.50; 4.54 0.53 20.50; 0.01 6.23 19.57; 2.16 2.08 19.48; 2.82 8.28 19.28; 2.82 4.17 19.28; 3.52 6.23 18.96; 5.60 2.08 18.99; 1.06 4.71 18.06; 1.06 7.75 18.06; 4.06 3.68 17.53; 4.06 0.48 17.53; 2.76 6.23 16.57; 0.52 2.08 16.69; -0.03 0.02 16.22; -0.03 4.15 16.22; 5.07 6.23 15.89; 2.83 2.08 16.21; 2.01 4.27 15.49; 2.01 8.18 15.49; 1.83 0.70 6.00; 3.27 7.61 7.86; 1.83 0.69 9.74; 3.32 7.60 11.65; 1.77 0.68 13.60; 1.83 6.23 6.00; 3.27 4.85 7.86; 1.84 6.23 9.76; 3.32 4.86 11.65; 1.80 6.23 13.38; 1.83 3.46 6.00; 3.27 2.08 7.86; 1.83 3.48 9.74; 3.22 2.08 11.65; 1.77 3.48 13.60; 4.71 0.70 6.00; 0.38 7.61 7.86; 4.71 0.71 9.76; 0.33 7.61 11.62; 4.70 0.73 13.55; 4.71 6.23 6.00; 0.38 4.85 7.86; 4.71 6.23 9.71; 0.33 4.85 11.62; 4.72 6.23 13.76; 4.71 3.46 6.00; 0.38 2.08 7.86; 4.71 3.45 9.76; 0.45 2.08 11.67; 4.70 3.43 13.55"}, "run_times": ["structure search with the learned potential PET-MAD and D3 (120 atoms): 182 s on 16 vCPUs (Intel Xeon).", "r²SCAN+rVV10 relaxation of the stack in our DFT code (120 atoms): 603 s on 16 vCPUs (AMD EPYC).", "r²SCAN+rVV10 gating of the stack with frozen ions in our DFT code (120 atoms): 879 s on 16 vCPUs (AMD EPYC).", "r²SCAN+rVV10 gating of the stack with relaxed ions in our DFT code (120 atoms): 1,942 s on 32 vCPUs (AMD EPYC).", "r²SCAN+rVV10 dielectric response of the bulk crystal in our DFT code (20 atoms): 229 s on 16 vCPUs (AMD EPYC)."]}